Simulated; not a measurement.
{"material": "amorphous Sn₃₈Zn₃₄Ga₂₈ oxide", "family": "amorphous oxide semiconductors", "design": {"base": "Sn", "second": "Zn", "second_percent": 34, "third": "Ga", "third_percent": 28, "fourth": null, "fourth_percent": 0}, "nominal_atomic_percent": {"Ga": 11.11, "O": 60.32, "Sn": 15.08, "Zn": 13.49}, "method": "The learned potential PET-MAD-S 1.6 cooled 6 melts of about 100 atoms (starting temperature 3300 to 3800 K) at 72 to 83 K/ps, with its pressure corrected to DFT's, to 45% of their starting temperature, and then to 300 K in a few ps. r²SCAN+rVV10 then relaxed each glass's atoms and volume at 0 K. Springs kept the hot anions from pairing. So fast a quench leaves more disorder than a real glass has, and the composition may really crystallise or unmix. VASP then calculated the cells in r²SCAN+rVV10 at one k-point, without spin. A cell counts as relaxed if no force is over 0.15 eV/Å. A learned potential proposes how the ions follow a strain or a field, and directions in which it slides are pinned. That can leave one cell's modulus a fifth too high. The moduli are Voigt's averages, an upper bound. Neighbours are counted within 1.32 times the cation's usual distance to its three nearest anions, and their means are over the cations. The mean bond length averages each kind of bond's median. The formation energy is from the elements' crystals and molecules, whose runs had their own cutoff and k-meshes, with no correction. The electrons' responses are plain r²SCAN's. ε∞ is from our DFT code, by perturbation theory on a 3×3×3 mesh, with the cells as VASP had relaxed them. The ions' part of κ is VASP's, with Born charges from a finite field at one k-point. The spectrum is VASP's, of independent electrons on a 3×3×3 mesh, with the empty bands raised by HSE06's shift. Tauc's line is fitted where α is 30,000 to 200,000 per cm, and no gap is given where it ends well below the cells' lowest transitions. The index is at 633 nm, from our DFT code's ε∞, with that spectrum's dispersion.", "check_against_measurements": {"summary": "Against measurements on dense films and bulk glasses of oxides and oxynitrides, this method's mean error, and its root-mean-square error in a change, were: density 1% low and 5% (45 cases); Young's modulus 18% low and 21% (29 cases); index 1% high and 3% (34 cases); dielectric constant κ 3% low and 37% (76 cases); Tauc gap 13% low and 23% (31 cases, and 1 with no value). Over amorphous materials of all sorts, they were 1% high and 2% for 50 bond lengths, and 1% high and 13% for 53 coordination numbers. No formation energy or thermal conductivity was compared. Those cases had ε∞ from VASP's finite field at one k-point, so the index and κ with our DFT code's ε∞ haven't been compared with measurements.", "properties": {"density": {"bar": "met", "least_change_taken_as_resolved": "12%"}, "Young's modulus": {"bar": "missed, with an error in a change of 21% (23% among films), against a bar of 11% and 64% for predicting no change", "least_change_taken_as_resolved": "26%"}, "refractive index": {"bar": "missed, with an error in a change of 4.1% among films, against a bar of 3.5% and 19% for predicting no change", "least_change_taken_as_resolved": "7%"}, "dielectric constant κ": {"bar": "missed, with an error in a change of 37% (45% among films), against a bar of 15% and 90% for predicting no change", "least_change_taken_as_resolved": "57%"}, "mean bond length": {"bar": "missed, with an error in a change of 2.7% among films, against a bar of 2% and 22% for predicting no change", "least_change_taken_as_resolved": "4%"}, "mean coordination number": {"bar": "missed, with an error in a change of 13% (15% among films), against a bar of 10% and 69% for predicting no change", "least_change_taken_as_resolved": "17%"}}}, "density_g_per_cm3": {"mean": 6.048, "standard_error": 0.028, "cells": 6}, "youngs_modulus_gpa": {"mean": 114.846, "standard_error": 3.744, "cells": 6}, "refractive_index": {"mean": 2.079, "standard_error": 0.007, "cells": 4}, "static_dielectric_constant": {"mean": 14.014, "standard_error": 0.545, "cells": 4}, "mean_coordination": {"mean": 5.089, "standard_error": 0.031, "cells": 6}, "mean_bond_length_angstrom": {"mean": 2.006, "standard_error": 0.002, "cells": 6}, "formation_energy_ev_per_atom": {"mean": -1.775, "standard_error": 0.003, "cells": 6}, "reuss_lower_bound_on_youngs_modulus_gpa": 105.123, "neighbours": {"Ga": {"O": {"number": 4.621, "median_distance_angstrom": 1.898}}, "O": {"Ga": {"number": 0.847, "median_distance_angstrom": 1.898}, "Sn": {"number": 1.464, "median_distance_angstrom": 2.063}, "Zn": {"number": 1.039, "median_distance_angstrom": 2.013}}, "Sn": {"O": {"number": 5.856, "median_distance_angstrom": 2.063}}, "Zn": {"O": {"number": 4.617, "median_distance_angstrom": 2.013}}}, "notes_on_the_results": {"remarks": ["HSE06's highest filled and lowest empty levels at Γ, which may be a defect's, lie 2.59, 2.45, 2.27, 2.47 eV apart in the cells. It puts the six levels on each side of the gap 1.20 eV further apart, on average, than r²SCAN does.", "No Tauc gap is given, since the fitted line ends below the cells' lowest transitions.", "The cells' own indices are 2.070, 2.091, 2.064, 2.092, and those cells' mean density is 6.061 g/cm³."]}, "run_times": ["r²SCAN response to a field in our DFT code, 4 runs (96 to 103 atoms): 25 to 30 s each on one H100."]}